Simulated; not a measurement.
{"formula": "GdNbO4", "space_group": "I4_1/a", "property": "surface energy and band edges", "of": {"face": "(0 0 1)", "termination": "2 O, with GdNb at 0.99 Å beneath it as cut"}, "method": {"name": "r²SCAN on a slab, with HSE06 for the band edges that are marked so", "program": "dft", "known_error": "Magnets with a gap are untested, and on ten faces of other crystals ionisation energies were on average 0.8 eV too low in r²SCAN and 0.4 eV off in HSE06, and up to 1.7 and 1.1 too low."}, "notes": ["The slab was started in the crystal's magnetic order, and no other was tried at the face.", "The band edges are the crystal's own, and leave out the face's states in the gap.", "The moments are sizes, for each element's outermost atoms, however deep those lie. Each is within a sphere whose radius is about 0.4 of its atom's shortest bond, so a change in that bond at the face changes the value by that alone.", "The cut breaks 14.5 Gd–O (2.41 Å) bonds per nm², for the two new faces together.", "The slab's atoms weren't shaken in DFT, so any distortion that orders the orbitals at the face may have been missed. In our tests with a U on six faces whose ions have a choice of orbitals, shaking lowered two surface energies, by 12 and 23%.", "The slab is bare and stoichiometric. A learned potential (PET-OMat, with Tb for Gd) chose its cut and starting positions, from which r²SCAN relaxed it, with its middle held. A reconstruction may have been missed.", "The remaining notes are on the crystal's structure and ground state.", "In a wide-gap oxide of Ti, V, Nb, Ta, Mo or W, the gap in r²SCAN is typically 0 to 15% below the measured edge of absorption, by our tests.", "r²SCAN can choose the wrong magnetic order, or give one to a crystal that really has none."], "structure": {"origin_choice": 2, "cell": {"a": 5.25, "c": 11.139}, "sites": [["Gd", "4a", 0, 0.25, 0.125], ["Nb", "4b", 0, 0.25, 0.625], ["O", "16f", 0.1732, -0.0018, 0.2863]], "relaxed_in": "r²SCAN", "starting_structure": "a calculated one from the Open Quantum Materials Database", "slab": {"atoms": 36, "thickness_A": 16.7, "surface_cell": {"a": 5.25, "b": 5.25, "gamma": 90.0}}}, "values": {"surface_energy_J_per_m2": 0.96, "ionisation_energy_eV": 7.64, "electron_affinity_eV": 3.23, "ionisation_energy_hse06_eV": 8.38, "electron_affinity_hse06_eV": 2.85, "gap_at_face_eV": 4.2, "filled_surface_states_above_valence_top_eV": 0.21, "tensile_surface_stress_averaged_over_directions_N_per_m": 1.6, "outer_atoms_move_out_from_slab_middle_A": {"O": -0.09}, "moment_within_spheres_of_topmost_atoms_μB": {"Gd": 6.85}, "their_moment_within_spheres_in_the_crystal_μB": {"Gd": 6.89}}, "ground_state": {"method": "r²SCAN", "program": "dft", "energy_above_hull_meV_per_atom": 0, "magnetic_order": "antiferromagnetic"}, "run_times": {"this_property": ["The learned potential PET-OMat, first guess at the structure, which DFT may not use (12 atoms): 11 s on 4 vCPUs (AMD EPYC).", "The learned potential PET-OMat, screening and relaxations of candidate slabs, 3 runs (at most 96 atoms): from 71 s (1 face) to 6.9 min (13 faces) on 16 vCPUs (AMD EPYC), summing to 11 min.", "r²SCAN relaxation in a fixed cell, 6 runs (spin-polarised, cell with vacuum): from 34 s (24 atoms, 16 k-points, 6 steps) to 2.3 min (72 atoms, 9 k-points, 7 steps) on 16 vCPUs (AMD EPYC), summing to 8.8 min.", "r²SCAN single point, 8 runs (spin-polarised, cell with vacuum): from 19 s (24 atoms, 16 k-points) to 76 s (72 atoms, 9 k-points) on 16 vCPUs (AMD EPYC), summing to 4.8 min.", "r²SCAN single point, 4 runs (spin-polarised): from 24 s (12 atoms, 72 k-points) to 39 s (24 atoms, 9 k-points, cell with vacuum) on 4 vCPUs (AMD EPYC), summing to 2.1 min.", "r²SCAN single point with band energies, 3 runs (spin-polarised, cell with vacuum): from 75 s (36 atoms, 16 k-points, bands at 38 k-points) to 2.9 min (72 atoms, 9 k-points, bands at 20 k-points) on 16 vCPUs (AMD EPYC), summing to 6.4 min.", "r²SCAN single point with band energies, 2 runs (12 atoms, bands at 1 k-point, spin-polarised): 12 s (32 k-points) and 14 s (4×4×4 k-mesh) on 4 vCPUs (AMD EPYC).", "HSE06 single point with band energies (12 atoms, 32 k-points, bands at 3 k-points, spin-polarised): 27 s on 16 vCPUs (AMD EPYC).", "HSE06 single point, 3 runs (spin-polarised, cell with vacuum): from 55 s (24 atoms, 9 k-points) to 2.3 min (48 atoms, 4 k-points) on 16 vCPUs (AMD EPYC), summing to 4.8 min.", "Together these used 9.8 vCPU-hours.", "These runs were for 3 cuts of its faces together."]}}